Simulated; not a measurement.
{"formula": "WNi6Pd", "space_group": "P4/mmm", "property": "magnetic ground state among collinear orders", "method": {"name": "r²SCAN", "program": "dft", "known_error": "On metals of V to Ni other than oxides and halides in our tests, it told rightly whether a magnet has a net moment or is an antiferromagnet in 82 of 96, made strong magnets' net moments 14% too large on average, and gave moments to 13 of 22 that have no magnetic order. Its competing phases and elements may have used any of our builds. Put on one zero, their energies agreed within 0.13 meV per atom in nine of ten, but about one magnetic run in fifty ended in another state."}, "notes": ["The moments are spins alone, and a site's is that within a sphere whose radius is about 0.4 of its atom's shortest bond.", "A label such as Ni2 counts that element's sites, in the structure's order.", "The values with spin–orbit coupling rest on a further run, with no atom moved and the spins started along c. All the others leave it out.", "Plain r²SCAN's moments in the antiferromagnetic metals that we tested were about right where the measured ones are large, but 1 to 2 μB too high where those are about 2 μB or less. Plain r²SCAN also gives moments, small or large, to many metals that have no magnetic order."], "caution": "Some of these results are doubtful; see the notes after them.", "values": {"magnetic_order": "antiferromagnetic", "kind_of_order_is_decided_in_this_method": true, "net_moment_μB_per_formula_unit": 0.0, "site_moments_μB": {"Ni2": [0.65, -0.65]}, "with_spin_orbit": {"sizes_of_spin_moments_μB": {"Ni": {"from": 0.0, "to": 0.64}}}, "without_it_on_the_same_k_points": {"sizes_of_spin_moments_μB": {"Ni": {"from": 0.0, "to": 0.65}}}, "list_of_orders": [{"order": "the ground state's order (spins opposed in half of the Ni2–Ni2 pairs at 3.60 Å, all at 7.18 Å and none at 7.20 Å)", "energy_meV_per_magnetic_atom": -22}, {"order": "spins opposed in half of the Ni2–Ni2 pairs at 3.60 Å, none at 7.18 Å and none at 7.20 Å", "energy_meV_per_magnetic_atom": -8.0}, {"order": "spins opposed in all of the Ni2–Ni2 pairs at 3.60 Å, all at 7.18 Å and none at 7.20 Å (0.3 μB on Ni)", "energy_meV_per_magnetic_atom": -3.5}, {"order": "no moments", "energy_meV_per_magnetic_atom": 0}]}, "structure": {"cell": {"a": 3.599, "c": 7.189}, "sites": [["W", "1a", 0, 0, 0], ["Ni", "1c", 0.5, 0.5, 0], ["Ni", "1d", 0.5, 0.5, 0.5], ["Ni", "4i", 0, 0.5, 0.2407], ["Pd", "1b", 0, 0, 0.5]], "relaxed_in": "r²SCAN", "starting_structure": "a calculated one from the Alexandria database"}, "ground_state": {"method": "r²SCAN", "program": "dft", "energy_above_hull_meV_per_atom": 45}, "notes_on_the_results": {"notes": ["By their coarse meshes of k-points, the list's energies can be several meV off.", "Spins are opposed in half of the Ni2–Ni2 pairs at 3.60 Å and in all at 5.09 Å. The spins form alternating (101) layers, 3.2 Å apart. Only some starts reach its moments, and DFT often gives such a metal moments that the real one lacks, so this one's may not be real.", "This is the lowest state found from nine collinear starts. The list's distances and energies, per magnetic atom, are from rougher runs with fewer k-points, on the structure relaxed from parallel spins. With the two compared states relaxed and with the full k-points, this state lies 17.0 meV per magnetic atom below the state without moments. The atoms that count as magnetic here are 1/6 of the Ni."]}}